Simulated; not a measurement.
{"formula": "Mg2TaNb3N6", "space_group": "C2/m", "property": "band gap", "method": {"name": "HSE06, without phonons or spin–orbit coupling, but for the values that name the coupling", "program": "dft", "known_error": "In our tests HSE06 closed several narrow gaps, of up to 0.3 eV, and an optical one of 0.75 eV. A zero can also be false where the real crystal has a lower symmetry."}, "notes": ["The calculation keeps the crystal's symmetry, so it could miss a gap that needs orbitals or charges to order, or atoms to pair."], "structure": {"cell": {"a": 5.286, "b": 9.179, "c": 5.423, "beta": 108.66}, "sites": [["Mg", "4g", 0, 0.3349, 0], ["Ta", "2a", 0, 0, 0], ["Nb", "2d", 0, 0.5, 0.5], ["Nb", "4h", 0, 0.1839, 0.5], ["N", "4i", 0.2461, 0, 0.744], ["N", "8j", 0.2451, 0.1642, 0.2323]], "relaxed_in": "r²SCAN", "starting_structure": "a calculated one from the Alexandria database"}, "values": {"band_gap_eV": 0.0, "band_gap_with_spin_orbit_eV": 0.0}, "ground_state": {"method": "r²SCAN", "program": "dft", "energy_above_hull_meV_per_atom": 106, "band_gap_eV": 0.0, "band_gap_with_spin_orbit_eV": 0.0, "magnetic_order": "none"}, "notes_on_the_results": {"notes": ["The valence and conduction bands overlap, by at least 0.48 eV.", "When HSE06 is made self-consistent with spin–orbit coupling, any gap is still under 0.05 eV."]}, "run_times": {"this_property": ["HSE06 single point with band energies (12 atoms, 5×5×5 k-mesh, bands at 9 k-points): 22 s on 16 vCPUs (AMD EPYC).", "HSE06 single point (12 atoms, 5×5×5 k-mesh): 17 s on 16 vCPUs (AMD EPYC).", "HSE06+SOC single point with band energies (12 atoms, 5×5×5 k-mesh, bands at 3 k-points): 2.6 min on 16 vCPUs (AMD EPYC).", "Together these used 53 vCPU-minutes."]}}